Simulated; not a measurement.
{"formula": "Ba6Sb2AsN", "space_group": "P2_1/c", "property": "electric field gradients and quadrupole couplings", "method": {"name": "r²SCAN+rVV10", "program": "dft", "known_error": "In our tests on 74 crystals, 83 quadrupole couplings of various elements lay typically 10% from the measured ones, and within 25% four times in five, though small ones can be far off."}, "notes": ["The gradients are for atoms at rest. Vzz is the tensor's principal value of largest size. A coupling is the size of eQVzz/h, for the isotope's tabulated quadrupole moment Q (Stone, IAEA, INDC(NDS)-0833, 2021). A site's number counts its element's sites in the structure's order.", "Spin–orbit coupling is left out, which can move the gradients at and beside Sb. In our tests it moved some heavy elements' by next to nothing, and Bi's in Bi₂Se₃ by over half.", "The remaining notes are on the crystal's structure and ground state.", "Without spin–orbit coupling, a narrow gap in r²SCAN+rVV10 of a compound of Sb, Te, Hg or Tl can be too wide as well as too narrow."], "structure": {"cell": {"a": 7.94, "b": 8.379, "c": 13.939, "beta": 124.43}, "sites": [["Ba", "4e", 0.1788, 0.0312, 0.2678], ["Ba", "4e", 0.2589, 0.6818, 0.0454], ["Ba", "4e", 0.3707, 0.2134, 0.0492], ["Sb", "4e", 0.2698, 0.0632, 0.7503], ["As", "2a", 0, 0, 0], ["N", "2d", 0.5, 0, 0.5]], "relaxed_in": "r²SCAN+rVV10", "starting_structure": "a calculated one from the Alexandria database"}, "values": {"sites": {"Ba1": {"Vzz_1e21_V_per_m2": -22.6, "asymmetry": 0.5, "isotope": "137Ba", "quadrupole_coupling_size_MHz": 129, "highest_NQR_line_MHz": 67.1}, "Ba2": {"Vzz_1e21_V_per_m2": -21.2, "asymmetry": 0.02, "isotope": "137Ba", "quadrupole_coupling_size_MHz": 121, "highest_NQR_line_MHz": 60.6}, "Ba3": {"Vzz_1e21_V_per_m2": -19.8, "asymmetry": 0.1, "isotope": "137Ba", "quadrupole_coupling_size_MHz": 113, "highest_NQR_line_MHz": 56.6}, "Sb": {"Vzz_1e21_V_per_m2": -4.18, "asymmetry": 0.68, "isotope": "121Sb", "quadrupole_coupling_size_MHz": 54.9, "highest_NQR_line_MHz": 15.3}, "As": {"Vzz_1e21_V_per_m2": 3.01, "asymmetry": 0.56, "Vzz_axis": "at 50° to its shortest bond (to Ba)", "isotope": "75As", "quadrupole_coupling_size_MHz": 22.6, "highest_NQR_line_MHz": 11.9}, "N": {"Vzz_1e21_V_per_m2": 0.71, "asymmetry": 0.45, "isotope": "14N", "quadrupole_coupling_size_MHz": 0.352, "highest_NQR_line_MHz": 0.303}}}, "ground_state": {"method": "r²SCAN+rVV10", "program": "dft", "energy_above_hull_meV_per_atom": 82, "magnetic_order": "none"}, "notes_on_the_results": {"notes": ["By Löwdin's projections, As's p orbital along the axis of Vzz holds 1.34 electrons, and the two across it 1.36 each on average. These counts move charge from anions to cations, so they compare only between sites with like neighbours, and to about 0.03 electron. In our tests an imbalance of under 0.2 electron followed the gradient poorly."]}, "run_times": {"this_property": ["r²SCAN+rVV10 single point with electric field gradients (20 atoms, 60 k-points): 26 s on 16 vCPUs (AMD EPYC).", "r²SCAN+rVV10 single point (20 atoms, 60 k-points): 31 s on 16 vCPUs (AMD EPYC).", "Together these used 15 vCPU-minutes."]}}